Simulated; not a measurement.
{"material": "amorphous Ni₆₀Nb₃₁Mo₉", "family": "amorphous metals", "design": {"base": "Ni", "second": "Nb", "second_percent": 31, "third": "Mo", "third_percent": 9, "fourth": null, "fourth_percent": 0}, "nominal_atomic_percent": {"Mo": 9.0, "Nb": 31.0, "Ni": 60.0}, "method": "One cell of this glass, which learned potentials quenched from the melt and DFT then relaxed. One cell's values scatter about the glass's. So fast a quench leaves more disorder than a real glass has, and the composition may really crystallise or unmix. VASP then calculated the cells in r²SCAN at one k-point, without spin. A cell counts as relaxed if no force is over 0.15 eV/Å. For the moduli, our DFT code relaxed the atoms of this cell further, to a tolerance of 0.01 eV/Å, in r²SCAN at one k-point, at VASP's volume and with spin treated as in VASP. No atom moved by more than 0.09 Å. Our DFT code then relaxed the atoms again under each of six strains, at ±1%. A cell gives no moduli if an atom then moves by over 0.15 Å. One k-point is coarse for a metal, so a finer mesh could move the moduli either way. The moduli are Voigt's averages, an upper bound. Neighbours are counted within the mean of their solid-angle shells, and their means are over the atoms. The mean bond length averages each kind of bond's median. The formation energy is from the elements' crystals and molecules, whose runs had their own cutoff and k-meshes, with no correction.", "check_against_measurements": {"summary": "Against measurements on amorphous metals, this method's mean error, and its root-mean-square error in a change, were: density 3% high and 9% (31 cases); Young's modulus 9% low and 17% (58 cases, and 2 with no value). Over amorphous materials of all sorts, they were 1% high and 2% for 50 bond lengths, and 1% high and 13% for 53 coordination numbers. No formation energy or thermal conductivity was compared. Magnetisations were compared almost only for alloys rich in Fe, Co and Ni. The spins start parallel, so a dilute alloy can keep a moment here and really be no ferromagnet, as Co₄₅Y₅₅ did, with 0.12 T. Moduli for which DFT relaxed the atoms under strain, as here, weren't compared with measurements. In those that were, a learned potential proposed how the atoms shift, which relaxes them less fully, and so gives stiffer values. So this record's method is probably further below measured moduli, on average, than that comparison shows.", "properties": {"density": {"bar": "missed, with an error in a change of 9%, against a bar of 5.5% and 80% for predicting no change", "least_change_taken_as_resolved": "10%"}, "Young's modulus": {"bar": "unchecked", "least_change_taken_as_resolved": "22%"}}}, "atoms_in_the_cell": {"Mo": 9, "Nb": 30, "Ni": 59}, "density_g_per_cm3": 9.045, "youngs_modulus_gpa": 131.447, "mean_coordination": 12.245, "mean_bond_length_angstrom": 2.676, "formation_energy_ev_per_atom": -0.051, "bulk_modulus_gpa": 215.087, "shear_modulus_gpa": 47.008, "failures": [], "structure_from_the_learned_potential": {"cubic_cell_side_angstrom": 10.928, "positions_angstrom": {"Mo": [[5.641, 5.265, 3.042], [3.04, 8.291, 2.493], [4.121, 1.41, 10.163], [0.208, 5.976, 2.929], [10.104, 6.842, 5.478], [1.697, 4.915, 9.591], [9.82, 2.697, 6.88], [8.619, 5.308, 3.357], [2.669, 8.449, 10.431]], "Nb": [[9.975, 8.649, 8.046], [4.761, 6.88, 1.063], [5.585, 6.104, 8.149], [6.883, 3.253, 1.944], [7.176, 8.654, 0.317], [1.485, 8.363, 4.479], [4.563, 2.697, 3.786], [6.903, 1.083, 4.11], [9.34, 8.434, 3.73], [4.077, 10.019, 8.152], [0.149, 1.042, 5.229], [6.822, 10.444, 7.072], [8.096, 1.707, 8.983], [3.847, 3.881, 0.888], [10.823, 5.502, 7.597], [4.776, 3.21, 6.698], [0.426, 8.085, 1.32], [10.809, 0.94, 0.372], [9.576, 3.364, 1.743], [2.952, 5.634, 3.238], [10.436, 3.229, 9.608], [0.349, 0.689, 8.311], [7.478, 0.667, 0.857], [0.241, 3.925, 4.471], [1.115, 3.799, 1.182], [2.51, 0.203, 3.509], [7.137, 6.728, 5.281], [1.555, 3.236, 7.267], [9.975, 5.665, 10.814], [4.268, 10.164, 0.698]], "Ni": [[6.438, 9.325, 4.717], [2.662, 1.782, 5.455], [6.741, 3.702, 4.634], [3.379, 7.221, 5.795], [0.717, 7.241, 9.526], [3.781, 6.061, 9.87], [5.434, 8.249, 6.739], [5.738, 4.815, 10.577], [3.905, 9.405, 5.042], [5.165, 8.191, 9.69], [8.815, 10.723, 4.791], [8.942, 4.699, 5.79], [9.043, 7.231, 1.602], [4.922, 7.446, 4.04], [7.331, 8.495, 8.577], [2.193, 0.024, 10.014], [0.177, 9.616, 10.212], [4.874, 10.862, 3.443], [3.904, 3.689, 9.027], [1.215, 7.615, 6.96], [3.05, 1.361, 7.853], [5.059, 1.492, 1.65], [8.783, 10.391, 9.696], [1.589, 9.393, 8.308], [2.506, 1.533, 1.216], [1.894, 2.422, 9.873], [2.907, 4.088, 5.257], [2.068, 6.24, 0.807], [5.568, 1.364, 8.154], [6.233, 10.514, 9.729], [6.381, 3.605, 8.665], [9.432, 9.778, 1.141], [7.317, 5.722, 1.153], [0.457, 1.697, 2.751], [1.65, 10.22, 1.286], [8.383, 8.749, 6.164], [0.059, 10.242, 3.15], [6.873, 4.663, 6.714], [8.607, 4.471, 8.367], [9.336, 8.002, 10.28], [7.069, 7.418, 2.862], [5.53, 8.993, 2.325], [4.901, 5.425, 5.493], [9.162, 0.893, 2.63], [2.109, 10.524, 6.234], [8.903, 2.658, 4.347], [6.161, 2.385, 10.591], [7.294, 2.096, 6.481], [4.817, 0.664, 5.868], [2.323, 2.974, 3.218], [8.059, 3.904, 10.618], [8.367, 6.631, 7.492], [3.345, 7.636, 8.114], [7.511, 6.365, 9.834], [10.766, 9.565, 5.904], [3.07, 5.345, 7.329], [7.606, 9.942, 2.715], [9.158, 0.142, 7.11], [1.473, 5.885, 5.403]]}}, "structure_relaxed_by_dft": {"cubic_cell_side_angstrom": 10.931, "positions_angstrom": {"Mo": [[5.763, 5.244, 3.079], [2.973, 8.166, 2.402], [4.158, 1.46, 10.17], [0.203, 5.982, 2.881], [10.12, 6.829, 5.465], [1.72, 4.901, 9.59], [9.92, 2.721, 6.846], [8.583, 5.376, 3.438], [2.656, 8.459, 10.481]], "Nb": [[9.994, 8.655, 8.055], [4.763, 6.842, 1.078], [5.449, 6.131, 8.085], [6.917, 3.193, 2.027], [7.165, 8.6, 0.363], [1.467, 8.388, 4.379], [4.553, 2.776, 3.723], [6.907, 1.138, 4.502], [9.257, 8.439, 3.697], [4.136, 10.035, 8.391], [0.293, 1.002, 5.261], [6.943, 10.486, 7.199], [8.19, 1.713, 9.07], [3.839, 3.861, 0.849], [10.906, 5.481, 7.544], [4.854, 3.126, 6.6], [0.372, 8.072, 1.279], [10.671, 0.933, 0.387], [9.546, 3.464, 1.735], [2.956, 5.544, 3.206], [10.459, 3.245, 9.575], [0.357, 0.7, 8.408], [7.387, 0.64, 0.855], [0.266, 3.93, 4.46], [1.088, 3.783, 1.203], [2.578, 0.203, 3.425], [7.036, 6.85, 5.382], [1.606, 3.181, 7.287], [10.017, 5.692, 10.609], [4.309, 10.198, 0.752]], "Ni": [[6.403, 9.391, 4.81], [2.772, 1.685, 5.478], [6.8, 3.673, 4.683], [3.42, 7.267, 5.778], [0.778, 7.26, 9.465], [3.747, 6.086, 9.872], [5.336, 8.419, 6.781], [5.706, 4.855, 10.511], [3.917, 9.346, 4.72], [5.167, 8.17, 9.722], [8.909, 10.739, 4.755], [8.926, 4.699, 5.815], [9.031, 7.105, 1.6], [4.885, 7.33, 3.97], [7.265, 8.458, 8.552], [2.224, 0.017, 10.053], [0.162, 9.634, 10.231], [5.034, 0.093, 3.465], [3.896, 3.703, 8.935], [1.242, 7.652, 6.891], [3.082, 1.291, 7.867], [5.014, 1.545, 1.613], [8.776, 10.338, 9.67], [1.581, 9.415, 8.305], [2.465, 1.523, 1.19], [1.921, 2.431, 9.86], [2.846, 4.024, 5.265], [2.005, 6.207, 0.78], [5.625, 1.395, 8.169], [6.258, 10.484, 9.779], [6.379, 3.637, 8.652], [9.367, 9.771, 1.181], [7.256, 5.726, 1.136], [0.352, 1.682, 2.747], [1.632, 10.215, 1.307], [8.442, 8.794, 6.136], [0.007, 10.252, 3.156], [6.847, 4.77, 6.715], [8.6, 4.431, 8.317], [9.326, 8.001, 10.307], [7.032, 7.45, 2.845], [5.412, 8.998, 2.442], [4.849, 5.333, 5.433], [9.033, 0.951, 2.63], [2.222, 10.38, 6.192], [8.979, 2.69, 4.297], [6.187, 2.449, 10.606], [7.461, 2.326, 6.67], [4.74, 0.337, 6.002], [2.26, 2.854, 3.267], [8.044, 3.968, 10.608], [8.438, 6.645, 7.482], [3.284, 7.669, 8.127], [7.511, 6.34, 9.782], [10.813, 9.537, 5.891], [2.992, 5.379, 7.29], [7.483, 10.022, 2.76], [9.255, 0.186, 7.066], [1.506, 5.931, 5.323]]}}, "run_times": ["tight r²SCAN relaxation in our DFT code, 6 runs (98 to 102 atoms): 38 to 52 s each on 16 vCPUs (AMD EPYC).", "r²SCAN relaxations in our DFT code at a strain of each sign, 25 runs (98 to 102 atoms): 60 to 250 s each on 16 vCPUs (AMD EPYC, Intel Xeon)."]}